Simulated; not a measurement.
{"formula": "BeSe", "space_group": "P6_3mc", "property": "band gap under pressure", "method": {"name": "r²SCAN, from cells of slightly less and more volume with the shape and atoms relaxed, at 0 K", "program": "dft", "known_error": "In our tests of r²SCAN on nine mostly stiff crystals without moments, the gap's dE/d ln V was on average 1.0 eV from the measured one and its dE/dP 7 meV per GPa, though a soft crystal's error per GPa can be many times that."}, "notes": ["The remaining notes are on the crystal's structure and ground state.", "The gap in r²SCAN is typically 20 to 30% too narrow, by our tests."], "values": {"gap_slope_with_pressure_meV_per_GPa": -43.1, "gap_slope_with_log_volume_eV": 3.42, "least_direct_gap_slope_with_log_volume_eV": -3.34, "hydrostatic_bulk_modulus_GPa": 79.4}, "measured": ["Measured on BeSe (zincblende, F-43m): bulk modulus 92 GPa.", "Measured on BeSe (F-43m): bulk modulus 92.2 GPa."], "structure": {"cell": {"a": 3.64, "c": 6.004}, "sites": [["Be", "2b", "1/3", "2/3", 0], ["Se", "2b", "1/3", "2/3", 0.3738]], "relaxed_in": "r²SCAN", "starting_structure": "a calculated one from the Alexandria database"}, "ground_state": {"method": "r²SCAN", "program": "dft", "energy_above_hull_meV_per_atom": 7, "band_gap_eV": 3.71, "magnetic_order": "none"}, "notes_on_the_results": {"notes": ["With 2% less and more volume (steps of 0.02 in ln V), and the shape and atoms relaxed, the pressure changes by +1.65 and −1.53 GPa, which is a bulk modulus of 79.4 GPa. Each 1% of volume changes a by 0.34% and c by 0.32%.", "The r²SCAN gap changes by −70 meV when squeezed and by +67 meV when stretched, so dE/d ln V is 3.42 eV and dE/dP is −43.1 meV per GPa.", "The least direct gap changes by +67 meV when squeezed and by −67 meV when stretched, so its dE/d ln V is −3.34 eV and its dE/dP is 42.0 meV per GPa.", "The remaining notes are on the crystal's structure and ground state.", "The crystal lies 7 meV per atom above another structure of this formula, one from the Materials Project in space group F-43m."]}, "run_times": {"this_property": ["r²SCAN relaxation in a fixed cell, 5 runs (4 atoms, 600 k-points): from 6 s (1 step) to 17 s (3 steps) on 4 vCPUs (AMD EPYC), summing to 49 s.", "r²SCAN single point with band energies, 3 runs (4 atoms, 196 k-points, bands at 50 k-points): 8 to 10 s each on 4 vCPUs (AMD EPYC), summing to 27 s.", "Together these used 5.1 vCPU-minutes."]}}